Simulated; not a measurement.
{"formula": "Pu2RuAg", "space_group": "P4/mmm", "property": "magnetic ground state among collinear orders", "method": {"name": "r²SCAN", "program": "dft", "known_error": "On compounds of Ce, Yb and the actinides in our tests, it told rightly whether a magnet has a net moment or is an antiferromagnet in 29 of 41, and gave moments to 30 of 43 that have no magnetic order."}, "notes": ["The moments are spins alone, and a site's is that within a sphere whose radius is about 0.4 of its atom's shortest bond.", "The values with spin–orbit coupling rest on a further run, with no atom moved and the spins started along c. All the others leave it out. A small change in an actinide's spin doesn't show that the coupling matters little.", "The polarisation is averaged over about 0.1 eV.", "A partly filled 5f shell has several states in r²SCAN, and a calculation can end in one that is up to 0.1 eV per atom above the lowest, with another gap and another ranking of the magnetic orders. In our tests, r²SCAN's volumes for metals with moments on plutonium ran from 6% too small to 10% too large.", "The moments on plutonium are the spins alone, without the orbital moment, which opposes the spin and is usually as large or larger. The real moments on plutonium, and their order, may be quite different, and in many such metals they vanish. With five 5f electrons plutonium's real moment is about 1 μB at most, and with six it is zero, so a larger spin here doesn't mean a larger real moment.", "DFT can miss strong correlation in the 5f bands of plutonium, so the real states at the Fermi level may be quite different.", "r²SCAN can give a metal moments that are too large, or that the real one lacks, and can choose the wrong order."], "caution": "Some of these results are doubtful; see the notes after them.", "structure": {"cell": {"a": 3.343, "c": 7.967}, "sites": [["Pu", "2g", 0, 0, 0.2193], ["Ru", "1c", 0.5, 0.5, 0], ["Ag", "1d", 0.5, 0.5, 0.5]], "relaxed_in": "r²SCAN", "starting_structure": "a calculated one from the Alexandria database"}, "values": {"magnetic_order": "ferrimagnetic", "kind_of_order_is_decided_in_this_method": false, "net_moment_μB_per_formula_unit": 10.79, "magnetisation_T": 1.41, "site_moments_μB": {"Pu": 4.98, "Ru": -0.62, "Ag": 0.09}, "spin_polarisation_at_fermi_level_percent": 70, "with_spin_orbit": {"sizes_of_spin_moments_μB": {"Pu": 4.75, "Ru": 0.6}, "net_spin_moment_μB_per_formula_unit": 10.35}, "without_it_on_the_same_k_points": {"sizes_of_spin_moments_μB": {"Pu": 4.98, "Ru": 0.63}, "net_spin_moment_μB_per_formula_unit": 10.78}, "list_of_orders": [{"order": "parallel spins on Pu with Ru opposed", "energy_meV_per_magnetic_atom": 0}, {"order": "spins opposed in none of the Pu–Pu pairs at 3.34 Å, none at 3.50 Å and all at 4.48 Å", "energy_meV_per_magnetic_atom": 1.5}, {"order": "spins opposed in half of the Pu–Pu pairs at 3.34 Å, all at 3.50 Å and all at 4.48 Å", "energy_meV_per_magnetic_atom": 43}, {"order": "spins opposed in half of the Pu–Pu pairs at 3.34 Å, all at 3.50 Å and none at 4.48 Å", "energy_meV_per_magnetic_atom": 53}, {"order": "spins opposed in all of the Pu–Pu pairs at 3.34 Å, none at 3.50 Å and none at 4.48 Å", "energy_meV_per_magnetic_atom": 91}]}, "ground_state": {"method": "r²SCAN", "program": "dft", "energy_above_hull_meV_per_atom": 12}, "notes_on_the_results": {"notes": ["By their coarse meshes of k-points, the list's energies can be several meV off.", "The magnetic order is undecided, since the lowest states are too close to rank with confidence. One of them has opposed spins and no net moment, and the values are for another.", "This is the lowest state found from 13 collinear starts. The list's distances and energies, per Pu, are from rougher runs with fewer k-points, on the structure relaxed from parallel spins. With the two compared states relaxed and with the full k-points, the best other state whose large spins aren't parallel lies 2.3 meV per Pu higher. The list leaves out further states, from +97 up."]}}